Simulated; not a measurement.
{"property": "capture of carriers at a defect's level", "host": "α-Al₂O₃", "formula": "Al2O3", "space_group": "R-3c", "defect": "Hf on a site of Al next to Hf on a site of Al", "symbol": "Hf_Al–Hf_Al", "level": "(0/-1)", "series": ["Capture at the levels of Hf_Al–Hf_Al in α-Al₂O₃", "Capture at the (0/-1) level of Hf_Al in α-Al₂O₃, alone and with a neighbouring defect"], "method": "Every value is calculated by DFT, and not measured, in our plane-wave PAW DFT code. Each is under its method's name: the screened hybrid HSE06; DD-r²SCAN, which is r²SCAN with a share of 1/ε∞ = 0.322 of unscreened exact exchange; the middle-range hybrid HISS; or plain r²SCAN, whose gap is too narrow. The cell has 190 sites, on r²SCAN's lattice, with one mean-value k-point and smooth cutoffs centred on 510 eV (HSE06 and HISS) and 540 eV (DD-r²SCAN and r²SCAN). Each charge's start came from a search of many sites, shapes and spins in r²SCAN and HSE06, on an earlier build. HSE06 relaxed those starts. To find two states that a downhill path joins, one charge's structure is then given the other charge and relaxed. Each method relaxed both states at those spins, and followed each along the line through the minima, with closed shells kept unpolarised. Lower electronic states were searched for at both minima's structures, and not at the other points. The points take a looser SCF tolerance than the default, which moved a test's energy by under 0.2 meV. Where the carrier leaves its orbital on the defect, the difference of the two curves is extended as a straight line. Levels have Kumagai and Oba's correction (Phys. Rev. B 89, 195205), and count from that method's own band edges. The ions beyond the cell are added, as a second vibration that a point charge displaces, to the relaxation energies, Huang–Rhys factors, light, barriers and cross-sections. Cross-sections follow Alkauskas, Yan and Van de Walle (Phys. Rev. B 90, 075202), on each method's anharmonic curves. All take HSE06's electron–phonon coupling with the bands within 26 meV of the edge, uncorrected for the cell's charge, and a point charge's Sommerfeld factor at HSE06's harmonic mean mass. That analysis is by our own code. There is no spin–orbit coupling, dispersion term, vibrational entropy or narrowing of the gap by vibrations.", "lab_check": {"result": "This kind missed most of the marks that were set before it was compared with measurements. Only its levels passed. The figures are HSE06's, mostly for Si, Ge and GaN, and no gate oxide or silicon nitride was checked.", "levels": "Passed in HSE06 and DD-r²SCAN, and missed in the other two. 55 of 57 were found, and missed by 0.13 eV on average (10% of the gap), and by up to 0.67. DD-r²SCAN's missed by 0.13, HISS's by 0.18 and r²SCAN's by 0.28. Differences within a host missed by 0.14 eV, which is 90% of their mean size, though those over 0.2 eV had the right sign in 93% of pairs. The only three in oxides (Ga₂O₃ and ZnO) were all about 0.4 eV too shallow (34 to 71% of their depth). HSE06's gaps of GaN and AlN are 8% too narrow, and the other hybrids' 5 to 16% too wide. Oxides' gaps may be further off.", "relaxation_energies": "Missed. 20 were too large by 0.17 eV on average (53% of the measured mean), as an offset and not a factor, and the other hybrids' were larger still. In GaN about 0.07 eV of that comes from how the measured ones are defined. Changes within a host were good to 28%, and those over 0.1 eV had the right sign in 96% of pairs. Ten phonon energies were 37% too low, largely as they leave out the ions beyond the cell.", "light": "Missed. All 16 energies were too low, by 0.45 eV on average (17%; DD-r²SCAN's missed by 12% and HISS's by 11%) and by up to 1.3 in ZnO, though changes over 0.2 eV within a host all had the right sign. Ten widths in GaN were within 11% on average, but their order was unreliable.", "cross_sections": "Missed badly. 30 of 44 got a value. The 16 that release under three times their relaxation energy were off by a median factor of 10, and by up to 10⁵. The other 14 were off by a median factor of about 6,000, and by up to 10¹⁰ or more, nearly all too low, as were all 7 at attractive centres.", "barriers": "Missed. The cross-sections' own had a value for only 11, which missed by 0.02 eV on average, or as much as their size. Of the 16 classical barriers on the curves, 8 were under 0.1 eV, and the rest were 0.12 to 2.3 eV. So a high barrier or a small cross-section here doesn't show that the real capture is slow."}, "known_error": "A random sample, of 69 levels of 25 defects, was repeated in HSE06 in a cell about twice as large, at one k-point. In gaps over 2 eV the levels moved by 0.3% of the gap on average, the relaxation energies by 1.5% of their mean and the barriers by 5% of theirs. In narrower gaps those were 1.3%, 7% and 27%, the last mostly in a few cases. Cross-sections typically moved under twofold, but at worst by over 10⁵ (in Ge). By the later, fuller set of those repeats, about one in nine distances between the minima, and one in seven Huang–Rhys factors, moved by 10% or more. Searching 26 crossings in all coordinates changed their barriers by about 20% of their mean, and lowered 5 by over 0.1 eV. In a small cell, VASP's HSE06 repeated 172 sums of the two relaxation energies to 0.3% of their mean in the wider gaps, and to 0.5% in the narrower. In one more it ended in another electronic state, and was 55% higher. A barrier that rests on an extended curve is rough. Searching 61 defects again, with three times the random moves, found a lower state at 7 of their 183 stable charges (4%).", "definitions": "Q is the mass-weighted distance along the straight line from the higher charge's minimum (x = 0) to the lower's (x = 1). A charge's relaxation energy is its energy at the other's structure above its own minimum. Its phonon energy is from the cell's curvature along Q about that minimum, and its Huang–Rhys factor counts the phonons in its relaxation. A barrier on the curves is the least classical energy at which the two states meet, with the carrier at its band's edge. Tunnelling or a crossing off the line can make a real activation energy far lower, and a repulsive centre's field adds to it. Marcus's is (released − λ)²/4λ, for the mean relaxation energy λ, where the two are within twofold. A capture is inverted if it releases more than the final charge's relaxation energy. Light's energies are vertical ones, between the level and that band's edge. They're given where they lie in the gap and both charges keep the carrier on the defect, and don't show that it glows. A width is at half height, for a Gaussian. It takes one vibration along the line for all those in the cell, and so is narrower than they would give wherever soft and stiff ones both take part. A cross-section is for direct capture by many phonons alone, into one final structure, and is the coefficient over √(3kT/m), with the density-of-states mass. It leaves out capture through excited or hydrogen-like states, other vibrations, Auger capture and light, so a real one can be far larger. The carrier is taken to be in its band, though many oxides trap holes by themselves. A host's atom between the sites, with an empty site beside it, has sometimes just swung aside by about 1 Å, with its bonds whole. A small v is a vacancy.", "notes_with_values_in_HSE06_unless_they_name_another_method": ["Some of these results are doubtful; see the notes after them."], "band_gap_eV": {"HSE06": 8.11, "DD-r²SCAN": 10.15, "HISS": 9.45, "r²SCAN": 7.15}, "level_above_valence_band_eV": {"HSE06": 7.01, "DD-r²SCAN": 8.18, "HISS": 7.75, "r²SCAN": 6.2}, "distance_between_the_minima_u½Å": {"HSE06": 1.15, "DD-r²SCAN": 1.13, "HISS": 1.14, "r²SCAN": 1.16}, "longest_move_of_an_atom_Å": {"HSE06": 0.05, "DD-r²SCAN": 0.05, "HISS": 0.05, "r²SCAN": 0.05}, "part_of_each_relaxation_energy_from_ions_beyond_the_cell_eV": 0.39, "states": [{"charge": 0, "net_spin_μB": 2, "structure_in_HSE06": "One Hf lies on a 6-fold site of Al, with 6 O at 2.05 to 2.17 Å and 1 Hf at 2.62 Å. One Hf lies on a 6-fold site of Al, with 6 O at 2.05 to 2.17 Å and 1 Hf at 2.62 Å. Those two atoms are 2.62 Å apart.", "relaxation_energy_eV": {"HSE06": 0.87, "DD-r²SCAN": 0.9, "HISS": 0.9, "r²SCAN": 0.86}, "phonon_energy_meV": {"HSE06": 55, "DD-r²SCAN": 58, "HISS": 57, "r²SCAN": 54}, "Huang_Rhys_factor": {"HSE06": 12.0, "DD-r²SCAN": 12.0, "HISS": 12.0, "r²SCAN": 12.0}}, {"charge": -1, "net_spin_μB": 1, "structure_in_HSE06": "One Hf lies on a 6-fold site of Al, with 6 O at 2.07 to 2.21 Å and 1 Hf at 2.56 Å. One Hf lies on a 6-fold site of Al, with 6 O at 2.07 to 2.21 Å and 1 Hf at 2.56 Å. Those two atoms are 2.56 Å apart.", "relaxation_energy_eV": {"HSE06": 0.87, "DD-r²SCAN": 0.9, "HISS": 0.9, "r²SCAN": 0.86}, "phonon_energy_meV": {"HSE06": 55, "DD-r²SCAN": 58, "HISS": 57, "r²SCAN": 54}, "Huang_Rhys_factor": {"HSE06": 12.0, "DD-r²SCAN": 12.0, "HISS": 13.0, "r²SCAN": 12.0}}], "electron_capture": {"reaction": "Hf_Al–Hf_Al(0) + e⁻ → Hf_Al–Hf_Al(-1)", "centre": "neutral", "energy_released_eV": {"HSE06": 1.1, "DD-r²SCAN": 1.97, "HISS": 1.69, "r²SCAN": 0.95}, "barrier_on_the_curves_eV": {"HSE06": 0.02, "r²SCAN": 0.0}, "Marcus's_barrier_eV": {"HSE06": 0.02, "DD-r²SCAN": 0.32, "HISS": 0.17, "r²SCAN": 0.0}, "emitted_light_eV": {"HSE06": 0.23, "DD-r²SCAN": 1.06, "HISS": 0.79, "r²SCAN": 0.08}, "its_width_at_0_K_eV": {"DD-r²SCAN": 0.63}, "absorbed_light_that_frees_the_carrier_eV": {"HSE06": 1.97, "DD-r²SCAN": 2.86, "HISS": 2.59, "r²SCAN": 1.81}, "doubts_on_the_cross_section": "The coupling along the line is very weak, as it is where symmetry forbids it, so other vibrations, or a band just past the edge, may carry the capture.", "direct_multiphonon_cross_section_at_300_K_cm²": {"HSE06": 1.5e-17, "DD-r²SCAN": 1.2e-19, "HISS": 1e-18, "r²SCAN": 1.9e-17}, "its_range_among_the_hybrids_in_decades": 2.1, "in_HSE06": {"coupling_eV_per_u½Å": 0.0034, "coupling_taken_at": "Hf_Al–Hf_Al(-1)", "Sommerfeld_factor_at_300_K": 1.0, "coefficient_at_300_K_cm³_per_s": 2.8e-10, "cross_section_cm²": {"150 K": 2.1e-17, "450 K": 1.2e-17}, "its_activation_energy_near_300_K_eV": -0.01}}, "hole_capture": {"reaction": "Hf_Al–Hf_Al(-1) + h⁺ → Hf_Al–Hf_Al(0)", "centre": "attractive", "energy_released_eV": {"HSE06": 7.01, "DD-r²SCAN": 8.18, "HISS": 7.75, "r²SCAN": 6.2}, "barrier_on_the_curves_eV": {"HSE06": "over 2.5", "DD-r²SCAN": "over 2.5", "HISS": "over 2.5", "r²SCAN": "over 2.5"}, "Marcus's_barrier_eV": {"HSE06": "over 2.5", "DD-r²SCAN": "over 2.5", "HISS": "over 2.5", "r²SCAN": "over 2.5"}, "emitted_light_eV": {"HSE06": 6.14, "DD-r²SCAN": 7.28, "HISS": 6.86, "r²SCAN": 5.34}, "its_width_at_0_K_eV": {"HSE06": 0.61, "DD-r²SCAN": 0.63, "HISS": 0.63, "r²SCAN": 0.61}, "absorbed_light_that_frees_the_carrier_eV": {"HSE06": 7.88, "DD-r²SCAN": 9.08, "HISS": 8.66, "r²SCAN": 7.07}, "doubts_on_the_cross_section": "In HSE06 the capture releases over three times its relaxation energy, where one vibration gives far too little, and other routes usually take over. The coupling along the line is very weak, as it is where symmetry forbids it, so other vibrations, or a band just past the edge, may carry the capture. An attractive centre often captures much faster through its hydrogen-like states.", "direct_multiphonon_cross_section_at_300_K_cm²": {"HSE06": "under 1e-24", "DD-r²SCAN": "under 1e-24", "HISS": "under 1e-24", "r²SCAN": "under 1e-24"}, "in_HSE06": {"coupling_eV_per_u½Å": 0.0001, "coupling_taken_at": "Hf_Al–Hf_Al(0)", "Sommerfeld_factor_at_300_K": 15.0}}, "agreement_between_methods": {"the_level_lies": {"in the gap's upper half": "HSE06, DD-r²SCAN, HISS and r²SCAN"}, "the_lower_barrier_on_the_curves_is": {"the electron's": "HSE06, DD-r²SCAN, HISS and r²SCAN"}, "the_electron's_capture_is": {"inverted": "HSE06, DD-r²SCAN, HISS and r²SCAN"}, "the_hole's_capture_is": {"inverted": "HSE06, DD-r²SCAN, HISS and r²SCAN"}, "range_of_λ_among_the_hybrids_as_percent_of_its_mean": 3}, "atoms_in_HSE06": {"orbital_that_takes_the_carrier": "By Löwdin's projections at x = 0.5 and one k-point, which can make like atoms differ, it has 44% on Hf2 (mostly d) and 44% on Hf1 (mostly d), and 0% on the half of the atoms that is furthest from the defect.", "bonds_and_near_distances_that_change_most_Å_from_0_to_-1": ["O6–Hf1 2.082 → 2.152", "O5–Hf2 2.082 → 2.152", "O9–Hf2 2.170 → 2.212", "O10–Hf1 2.170 → 2.211", "Al1–O5 1.976 → 1.940", "Al2–O6 1.976 → 1.940"], "columns": "atom | place at x = 0, in Å from the defect's middle | move to x = 1, in Å | moments at x = 0 and 1, in μB | Bader charges likewise", "nearest_atoms": ["Hf1 | 0.00 -1.29 0.24 | 0.02 0.03 -0.03 | 0.72 0.33 | 2.16 1.85", "Hf2 | 0.00 1.29 -0.24 | -0.02 -0.03 0.03 | 0.72 0.33 | 2.16 1.85", "O1 | -1.84 1.48 -1.11 | -0.02 0.01 0.00 | 0.03 0.03 | -1.65 -1.66", "O2 | 1.84 -1.48 1.11 | 0.02 -0.01 0.00 | 0.03 0.03 | -1.64 -1.67", "O3 | -0.87 0.22 1.36 | -0.01 0.00 0.04 | 0.07 0.04 | -1.59 -1.60", "O4 | 0.87 -0.22 -1.36 | 0.01 0.00 -0.04 | 0.07 0.04 | -1.59 -1.60", "O5 | 1.03 2.86 -1.14 | 0.04 0.00 -0.02 | 0.03 0.01 | -1.65 -1.68", "O6 | -1.03 -2.86 1.14 | -0.04 0.00 0.02 | 0.03 0.01 | -1.65 -1.68", "O7 | -1.55 -1.46 -1.19 | -0.01 -0.03 -0.02 | 0.04 0.03 | -1.65 -1.67", "O8 | 1.55 1.46 1.19 | 0.01 0.03 0.02 | 0.04 0.03 | -1.65 -1.67", "O9 | -0.80 2.71 1.18 | -0.03 0.01 0.04 | 0.02 0.00 | -1.66 -1.68", "O10 | 0.80 -2.71 -1.18 | 0.02 -0.01 -0.04 | 0.02 0.00 | -1.66 -1.68", "Al1 | 2.44 2.79 0.25 | -0.02 -0.01 -0.01 | 0.01 0.01 | 2.59 2.59", "Al2 | -2.44 -2.79 -0.25 | 0.02 0.01 0.01 | 0.01 0.01 | 2.59 2.59"]}, "curves_in_HSE06": {"columns": "x | Q in u½Å | the cell's energy in eV above its own minimum, of Hf_Al–Hf_Al(0) | of Hf_Al–Hf_Al(-1). Brackets mark a point that the curve leaves out, as one charge's electrons are changing their state there or before it, and a dash one that wasn't obtained.", "points": ["-2.32 | -2.68 | 2.602 | –", "-1.71 | -1.97 | 1.402 | (2.982)", "-1.12 | -1.29 | 0.602 | (2.126)", "-0.55 | -0.63 | 0.142 | 1.138", "0.00 | 0.00 | 0.000 | 0.478", "0.25 | 0.29 | 0.030 | 0.269", "0.50 | 0.58 | 0.119 | 0.120", "0.75 | 0.87 | 0.266 | 0.030", "1.00 | 1.15 | 0.472 | 0.000", "1.54 | 1.78 | 1.120 | 0.141", "2.12 | 2.45 | 2.107 | 0.600", "2.71 | 3.13 | 3.432 | 1.400", "3.34 | 3.85 | 5.162 | 2.599"]}, "host_crystal": {"primitive_cell_Å": ["-4.7596 0.0000 0.0000", "2.3798 -4.1219 0.0000", "-2.3798 1.3740 4.3321"], "supercell_matrix": [[-2, -3, -1], [0, 2, -1], [3, 0, -1]], "nearest_image_Å": 12.7, "means_over_directions_in_r²SCAN": {"optical_permittivity": 3.1, "static_permittivity": 10.1, "mean_longitudinal_optical_phonon_meV": 108}, "masses_of_one_band_and_valley_in_HSE06": {"electron": {"density_of_states": 0.38, "harmonic_mean": 0.38}, "hole": {"density_of_states": 2.1, "harmonic_mean": 0.9}}}, "notes_on_the_results": {"notes_with_values_in_HSE06_unless_they_name_another_method": ["In the search for starts Hf_Al–Hf_Al(0) had another spin within 0.1 eV, so its spin is undecided.", "In r²SCAN the search's lowest Hf_Al–Hf_Al(0) had a net spin of 0 μB, but that method's values here are at HSE06's spin."]}, "run_times": ["HSE06 relaxation and search for lower electronic states in our DFT code, 3 runs (190 atoms): 30 to 51 s each on one H100.", "HSE06 in our DFT code: both charges' relaxations, the points of both curves, and the searches for lower electronic states (190 atoms): 223 s on one H100.", "HSE06 relaxation of the perfect supercell, and band edges in the primitive cell, in our DFT code (190 atoms): 22 s on one H200.", "HSE06 electron–phonon couplings with the band edges in our DFT code (190 atoms): 155 s on one H100.", "DD-r²SCAN in our DFT code: both charges' relaxations, the points of both curves, and the searches for lower electronic states (190 atoms): 327 s on one H100.", "DD-r²SCAN relaxation of the perfect supercell, and band edges in the primitive cell, in our DFT code (190 atoms): 14 s on one H200.", "HISS in our DFT code: both charges' relaxations, the points of both curves, and the searches for lower electronic states (190 atoms): 403 s on one H100.", "HISS relaxation of the perfect supercell, and band edges in the primitive cell, in our DFT code (190 atoms): 28 s on one H200.", "r²SCAN in our DFT code: both charges' relaxations, the points of both curves, and the searches for lower electronic states (190 atoms): 879 s on 32 vCPUs (Intel Xeon 6975P-C).", "r²SCAN relaxation of the perfect supercell, and band edges in the primitive cell, in our DFT code (190 atoms): 12 s on 32 vCPUs (AMD EPYC)."]}